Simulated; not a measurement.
{"formula": "Sc2ZnAl2", "space_group": "C2/m", "property": "Bader charges", "method": {"name": "r²SCAN, with Bader's analysis of the density", "program": "our DFT code", "known_error": "In our tests on over 100 crystals, our DFT code's and VASP's mean charges of an element differed by 0.01 e in the median, and by about 0.3 e at most, in perchlorates, where our DFT code's match a calculation with all the electrons."}, "notes": ["Sites are numbered by element in the order of the structure's list, and are given only where an element's atoms differ by 0.05 e or more.", "A Bader charge is not an oxidation state: in a salt it's usually smaller, and in an alloy it also counts how the atoms share the space.", "Our own script averages the atoms' charges, and gives any maximum of the density on a bond between two like atoms of a non-metal or metalloid to those atoms.", "Electrons between the atoms, as in an electride, count as an atom's unless the density has a maximum there."], "caution": "The crystal's structure or ground state is in some doubt; see the notes after the results.", "structure": {"cell": {"a": 10.101, "b": 4.306, "c": 9.662, "beta": 114.6}, "sites": [["Sc", "4i", 0.0264, 0, 0.3396], ["Sc", "4i", 0.1732, 0, 0.0892], ["Zn", "4i", 0.273, 0, 0.6633], ["Al", "4i", 0.3594, 0, 0.4216], ["Al", "4i", 0.4756, 0, 0.1246]], "relaxed_in": "r²SCAN", "starting_structure": "a calculated one from the Alexandria database"}, "values": {"mean_charges_e": {"Sc": 1.42, "Zn": -1.74, "Al": -0.55}, "charges_of_unlike_sites_e": {"Al1": 0.04, "Al2": -1.13}, "mean_basin_volumes_Å3": {"Sc": 13.0, "Zn": 25.0, "Al": 22.3}}, "ground_state": {"method": "r²SCAN", "program": "our DFT code", "energy_above_hull_meV_per_atom": 52, "magnetic_order": "antiferromagnetic", "kind_of_order_is_decided_in_this_method": false}, "notes_on_the_results": {"notes": ["The remaining notes are on the crystal's structure and ground state.", "The magnetic order is undecided, since the lowest states are too close to rank with confidence. Only some starts reach its moments, and DFT often gives such a metal moments that the real one lacks, so this one's may not be real."]}, "run_times": {"this_property": ["Our DFT code, r²SCAN single point with Bader charges (20 atoms, 288 k-points, spin-polarised): 2.1 min on 16 vCPUs (AMD EPYC)."]}}